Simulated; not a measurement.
{"formula": "Sr2O(CN2)", "space_group": "R-3m", "property": "point defect", "of": {"defect": "Mn on Sr's site"}, "method": {"name": "r²SCAN supercell at one k-point, searched from several starting structures in PBEsol, relaxed in VASP, given its energies by single points in our DFT code, corrected for its size, and set against HSE06's band edges", "program": "VASP 6.6.1 for the supercells' structures, with our DFT code for their energies, our DFT code for the band edges and the permittivity, and pydefect 0.10.1 for the correction", "known_error": "Twenty-nine levels of Ti to Cu, nearly all in tetrahedral semiconductors, were 0.2 eV from measured ones on average, but both in gaps of over 3.5 eV were 0.8 too high; formation energies were 0.5 eV off for Schottky and Frenkel pairs, nearly all in halides, and a like calculation of neutral oxygen vacancies was 0.8 eV off. All those tests but the oxygen vacancies' had VASP's energies for the supercells, and not our DFT code's. The cells weren't relaxed again in our DFT code, which would usually change the energies only slightly. A capture's relaxation and emission peak are more sensitive to that."}, "notes": ["Charges from +5 to −3 were calculated, in a supercell of 48 atoms whose images lie 9.9 Å apart. There, at one mean-value k-point, away from Γ, VASP relaxed 56 defect structures with PBEsol, and then, with r²SCAN, the best at each charge that the defect held. A relaxation stops, often at its first step in the second functional, once it is predicted to gain under 4 meV more in the first or 8 meV in the second, and that gain is counted. One that runs out of steps may have up to 50 meV left. The size correction (after Kumagai and Oba) uses a static permittivity of 10.6 to 11.8 by axis.", "The remaining notes are on the crystal's structure and ground state.", "The gap in r²SCAN is typically 20 to 30% too narrow, by our tests."], "caution": "Some of these results are doubtful; see the notes after them.", "values": {"host_band_gap_eV": 4.91, "stable_charges": [2, 1, 0, -1, -2, -3], "transition_levels": [{"charges": "+2/+1", "above_valence_band_eV": 0.84, "below_conduction_band_eV": 4.08}, {"charges": "+1/0", "above_valence_band_eV": 1.68, "below_conduction_band_eV": 3.23}, {"charges": "0/-1", "above_valence_band_eV": 4.21, "below_conduction_band_eV": 0.7}, {"charges": "-1/-2", "above_valence_band_eV": 4.64, "below_conduction_band_eV": 0.28}, {"charges": "-2/-3", "above_valence_band_eV": 4.78, "below_conduction_band_eV": 0.14}], "formation_energy_with_fermi_level_at_valence_band_top_eV": {"+2": -1.07, "+1": -0.23, "0": 1.45, "-1": 5.67, "-2": 10.3, "-3": 15.08}, "formation_energy_with_fermi_level_in_mid_gap_eV": 1.45, "growth_for_these_energies": {"favours_the_defect": "most", "chemical_potentials_from_elements_at_0_K_eV": {"Mn": -0.29, "Sr": -1.87}, "in_equilibrium_with": ["the phases into which the crystal would decompose, in its place", "elemental C", "N₂ gas at 1000 K and 1 bar", "solid SrCN₂ from the Materials Project", "solid Mn₃N₂ from the Materials Project"]}, "unpaired_electrons": {"+2": 3, "+1": 4, "0": 5, "-1": 4, "-2": null, "-3": 4}, "capture_of_a_carrier": {"charge_before": 1, "captures": "electron", "zero_phonon_line_eV": 3.23, "relaxation_energy_eV": null, "mean_phonon_energy_meV": null, "huang_rhys_factor": null, "classical_barrier_to_nonradiative_capture_eV": null, "emission_peak_if_radiative_eV": null, "emission_width_at_300_K_eV": null}}, "structure": {"cell": {"a": 3.806, "c": 24.217}, "sites": [["Sr", "6c", 0, 0, 0.2268], ["C", "3a", 0, 0, 0], ["O", "3b", 0, 0, 0.5], ["N", "6c", 0, 0, 0.0507]], "relaxed_in": "r²SCAN", "starting_structure": "a calculated one, made by putting other elements into a structure from the Materials Project or the Crystallography Open Database and relaxing it with the learned potential PET-OMat"}, "ground_state": {"method": "r²SCAN", "program": "our DFT code", "energy_above_hull_meV_per_atom": 27, "magnetic_order": "none"}, "notes_on_the_results": {"notes": ["Aligned by the mean electrostatic potential, HSE06's valence-band top lies 0.56 eV below r²SCAN's, and its conduction-band bottom 0.32 eV above r²SCAN's, whose gap is 4.03 eV with the supercell's settings. Unless it is said below, a deep level stays put while those edges move, so its depth changes by that edge's shift.", "The formation energies and levels are from single points in our DFT code with r²SCAN, at the same k-point, on the structures that VASP relaxed: the perfect cell's and the defect's at charges of +5, +2, +1, 0, −1, −2 and −3. The elements' energies are our DFT code's too, as the chemical potentials are. The structures, the spins, the orbitals that decide which states count and the relaxation that follows a capture are VASP's. So are r²SCAN's own gap and band edges above. Any other structure's energy is VASP's, plus the two codes' difference at the nearest of those charges.", "At a charge of +2, with three unpaired electrons and 95% of the atoms' spin on one Mn, it has 3 O at 1.94 Å and 3 N at 2.13 to 2.15 Å, where Sr had 3 N at 2.58 Å and 3 O at 2.64 Å. At a charge of +1, with four unpaired electrons and 95% of the atoms' spin on one Mn, it has 2 O at 1.97 Å and 3 N at 2.11 to 2.22 Å, where Sr had 3 N at 2.58 Å and 3 O at 2.64 Å (of which 1 O is now 3.18 Å away), and lies 0.3 Å off the site. At a charge of 0, with five unpaired electrons and 96% of the atoms' spin on one Mn, it has 3 N at 2.13 to 2.23 Å and 1 O at 2.16 Å, where Sr had 3 N at 2.58 Å and 3 O at 2.64 Å (of which 2 O are now 3.13 Å away), and lies 0.4 Å off the site. At a charge of −1, with four unpaired electrons and 94% of the atoms' spin on one Mn, it has 3 N at 1.98 to 2.12 Å and 1 C at 2.25 Å, where Sr had 3 N at 2.58 Å and 3 O at 2.64 Å (of which 3 O are now 3.45 to 3.73 Å away), and lies 1.1 Å off the site. At a charge of −2, with three unpaired electrons and 87% of the atoms' spin on one Mn, it has 3 N at 2.01 to 2.32 Å and 2 C at 2.07 Å, where Sr had 3 N at 2.58 Å and 3 O at 2.64 Å (of which 3 O are now 3.66 to 4.05 Å away), and lies 1.5 Å off the site.", "These energies put the crystal 27 meV per atom above its competing phases of other formulas, which is within the functional's error, so it is taken as level with them, which narrows the chemical potentials' range or fixes them.", "At a charge of +1 the defect can capture an electron from the conduction-band bottom, which frees 3.23 eV. The energy that the atoms then give to phonons is too sensitive to the small forces that were left on the initial structure, so it isn't given, and nor is what follows from it. Any error in HSE06's gap passes into these energies. Transitions within Mn's own d or f shells weren't calculated.", "Where Mn has a partly filled d or f shell, its levels are less sure, since r²SCAN misplaces such a shell. The spin isn't settled, since with five unpaired electrons the charge of −2 lies only about 0.05 eV higher than with three. That near the conduction-band bottom, and at so high a charge, (−1/−2) and (−2/−3) may not lie in the gap at all, given the error of the correction for the cell's size.", "With the Fermi level at the valence-band top, the formation energy is 1.65 eV at a charge of +5. By these runs that charge is never stable, and in a larger cell the defect may not keep it.", "N₂ and O₂ are taken as no richer than at 1000 K and 1 bar, and all else is at 0 K. With the Fermi level less than 0.53 eV above the valence-band top its energy is below zero, so it would form until it had pushed the Fermi level back.", "The size correction reaches 1.8 eV, so the energy at a charge of −3 is less sure. The level (−1/−2) lies inside r²SCAN's own conduction band, and would leave the gap if it moved with that edge to HSE06's. The level (−2/−3) lies inside r²SCAN's own conduction band, and would leave the gap if it moved with that edge to HSE06's. The charge −2 is stable by only 0.07 eV, which is within this method's error, so it may not be stable at all. Its structure at a charge of −3 isn't described here, and may differ by bonds that are broken or made. Only the nearest neighbours are listed, so longer bonds may be left out. HSE06 often makes so wide a gap too narrow, by a few tenths of an eV or, in the widest, by over 2 eV, so levels may lie further from one edge or both than is given, and one just inside the true gap may be missed. The edges' error also passes into the formation energies of charged states, and of those with a shallow or localised carrier."]}, "run_times": {"this_property": ["Our DFT code, r²SCAN single point (6 atoms, 100 k-points): 4 s on 4 vCPUs (AMD EPYC).", "Our DFT code, HSE06 single point with band energies (6 atoms, 50 k-points, bands at 2 k-points): 16 s on 16 vCPUs (AMD EPYC).", "Our DFT code, r²SCAN single point with band energies (6 atoms, 256 k-points, bands at 4 k-points): 6 s on 4 vCPUs (AMD EPYC).", "Our DFT code, r²SCAN DFPT Γ-point phonons, permittivity and Born charges with their ground state (6 atoms, 100 k-points, further k-points of its own for the field's response): 22 s on 4 vCPUs (AMD EPYC).", "pydefect, finite-size charge corrections, 69 runs: 1 to 4 s each on 4 vCPUs, summing to 2.4 min.", "Our DFT code, r²SCAN single point, 8 runs (48 atoms, 1 k-point): from 19 s to 36 s (spin-polarised, charged cell) on 4 vCPUs (Intel Xeon), summing to 4.0 min.", "Its runs, timed or not, include those on the perfect crystal, and any on an element, but not those behind its hull of competing phases."]}}